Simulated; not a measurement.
{"formula": "BaInBi2", "space_group": "C2/c", "property": "relaxed structure and formation energy", "method": {"name": "r²SCAN+rVV10", "program": "dft"}, "notes": ["A learned potential took the relaxation's first steps, and DFT finished it. No distortion of lower symmetry was looked for, except any that an order of spins or orbitals brings, so the crystal may be unstable against one.", "The values with spin–orbit coupling rest on a further run, with no atom moved. All the others leave it out.", "The hull is built from a list of measured and predicted phases of these elements, in the same method. Most of those were relaxed by a learned potential and then loosely by DFT, which in a few left the potential's cell as it was.", "Without spin–orbit coupling, which lowers free atoms of Tl, Pb, Bi and Po, the cohesive energy is too high.", "The states at the Fermi level are averaged over about 0.1 eV.", "The formation energy is relative to bcc Ba, fcc In and rhombohedral Bi.", "Our list of phases has no other structure of this formula, so none was compared."], "values": {"formation_energy_eV_per_atom": -0.601, "energy_above_hull_meV_per_atom": 42, "cohesive_energy_eV_per_atom": 3.09, "band_gap_eV": 0.0, "states_at_fermi_level_per_eV_per_atom": 0.35, "unenhanced_sommerfeld_coefficient_mJ_per_K2_per_mol_of_atoms": 0.82, "density_g_per_cm3": 7.9, "volume_Å3_per_atom": 35.22, "magnetic_order": "none", "formation_energy_with_spin_orbit_eV_per_atom": -0.602, "band_gap_with_spin_orbit_eV": 0.0, "states_at_fermi_level_with_spin_orbit_per_eV_per_atom": 0.42, "dimensions_of_bonding": 3, "is_polar": false, "nearest_neighbours_Å": {"In–Bi": 2.95, "Ba–Bi": 3.59}, "neighbours": {"Ba": "6 Bi (2 at 3.59, 2 at 3.73 and 2 at 3.81 Å) and 4 In (2 at 3.73 and 2 at 3.91 Å) [4 more Bi at 4.34 to 4.37 Å]", "In": "4 Bi (2 at 2.95 and 2 at 3.00 Å), 2 In at 3.64 Å and 4 Ba (2 at 3.73 and 2 at 3.91 Å)", "Bi": "2 In at 2.95 and 3.00 Å (75° apart), 2 Bi at 3.43 and 3.75 Å and 3 Ba (1 at 3.59, 1 at 3.73 and 1 at 3.81 Å) [2 more Ba at 4.34 to 4.37 Å]"}, "lowest_mixture_of_other_formulas": [{"formula": "BaIn2Bi2", "space_group": "P2_1/m", "share_of_atoms": 0.625, "formation_energy_eV_per_atom": -0.538, "structure_is_by_analogy": true}, {"formula": "BaBi2", "space_group": "P2_1/m", "share_of_atoms": 0.375, "formation_energy_eV_per_atom": -0.817, "structure_is_by_analogy": true}], "energy_above_that_mixture_meV_per_atom": 42}, "structure": {"cell": {"a": 7.091, "b": 13.122, "c": 6.899, "beta": 118.63}, "sites": [["Ba", "4e", 0, 0.1357, 0.25], ["In", "4e", 0, 0.7236, 0.25], ["Bi", "8f", 0.1896, 0.3952, 0.1629]], "relaxed_in": "r²SCAN+rVV10", "before_relaxation": {"source": "a calculated one from the Alexandria database", "space_group": "C2/c", "cell": {"a": 7.058, "b": 13.43, "c": 6.989, "beta": 118.24}, "sites": [["Ba", "4e", 0, 0.1375, 0.25], ["In", "4e", 0, 0.7258, 0.25], ["Bi", "8f", 0.1848, 0.3991, 0.1591]]}}, "notes_on_the_results": {"notes": ["No moments survive from a start with parallel spins."], "on_the_method": {"known_error": "On compounds with a large volume per atom in our tests, it missed measured formation enthalpies by 0.06 eV per atom and volumes by 1.7% on average. Its competing phases and elements may have used any of our builds. Put on one zero, their energies agreed within 0.13 meV per atom in nine of ten, but about one magnetic run in fifty ended in another state."}}, "run_times": {"relaxation_and_ground_state": ["The learned potential PET-MAD, first guess at the structure, which DFT may not use (8 atoms): 14 s on 4 vCPUs (AMD EPYC).", "r²SCAN+rVV10 single point, 2 runs (8 atoms): 9 s (5×5×5 k-mesh, light settings) and 19 s (40 k-points, spin-polarised) on 4 vCPUs (AMD EPYC).", "r²SCAN+rVV10 single point (8 atoms, 5×5×5 k-mesh, spin-polarised, light settings): 8 s on 16 vCPUs (AMD EPYC).", "r²SCAN+rVV10 relaxation, 2 runs (8 atoms, 7 steps): 16 s (120 k-points) and 30 s (7×7×7 k-mesh) on 16 vCPUs (AMD EPYC).", "r²SCAN+rVV10 single point with band energies (8 atoms, 192 k-points, bands at 272 k-points): 15 s on 16 vCPUs (AMD EPYC).", "r²SCAN+rVV10 single point with density of states (8 atoms, 80 k-points, 640-point k-mesh for the density of states): 11 s on 16 vCPUs (AMD EPYC).", "r²SCAN+rVV10+SOC single point with density of states (8 atoms, 80 k-points, 640-point k-mesh for the density of states): 37 s on 16 vCPUs (AMD EPYC).", "Together these used 34 vCPU-minutes."]}}